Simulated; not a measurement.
{"formula": "Rb3Pb2MnF9", "space_group": "P-3m1", "property": "relaxed structure and formation energy", "method": {"name": "r²SCAN+U (U = 1.7 eV on Mn)", "program": "dft", "known_error": "On oxides and halides with a U in our tests, it missed measured formation enthalpies by 0.03 eV per atom and volumes by 1% on average. Its competing phases and elements may have used any of our builds. Put on one zero, their energies agreed within 0.13 meV per atom in nine of ten, but about one magnetic run in fifty ended in another state."}, "notes": ["A learned potential took the relaxation's first steps, and DFT finished it. No distortion of lower symmetry was looked for, except any that an order of spins or orbitals brings, so the crystal may be unstable against one.", "The values with spin–orbit coupling rest on a further run, with no atom moved and the spins started along c. All the others leave it out. In our tests on four compounds of Pb, formation energies lay 0.12 eV per atom below measured enthalpies on average without the coupling, and 0.03 below with it.", "The hull is built from a list of measured and predicted phases of these elements, in the same method. Most of those were relaxed by a learned potential and then loosely by DFT, which in a few left the potential's cell as it was.", "The energies of the metals with a U, and of O₂, F₂ and Cl₂, each have a shift that is fitted to measured formation enthalpies.", "In our tests on fluorides of Cr and Co, the method favoured the metal's higher valence by about 0.2 eV per metal atom, which bears on the energy above the hull.", "A label such as Rb1 counts that element's sites, in the structure's order.", "The formation energy is relative to bcc Rb, fcc Pb, Mn's fitted energy and F₂'s fitted energy.", "Our list of phases has no other structure of this formula, so none was compared.", "In our tests on five chlorides and bromides, the gap in r²SCAN with a U was up to 1.5 eV too narrow. We have tested no fluoride, whose gap may be several eV too narrow.", "With spin–orbit coupling a gap in r²SCAN+U is usually too narrow, so it needn't be nearer the real one than the gap without.", "r²SCAN+U can choose the wrong magnetic order, or give one to a crystal that really has none."], "caution": "Some of these results are doubtful; see the notes after them.", "values": {"formation_energy_eV_per_atom": -2.781, "energy_above_hull_meV_per_atom": 46, "band_gap_eV": 3.38, "gap_is_direct": false, "least_direct_gap_eV": 3.66, "density_g_per_cm3": 5.1, "volume_Å3_per_atom": 19.45, "magnetic_order": "ferromagnetic", "kind_of_order_is_decided_in_this_method": false, "net_moment_μB_per_formula_unit": 5.0, "formation_energy_with_spin_orbit_eV_per_atom": -2.733, "band_gap_with_spin_orbit_eV": 2.56, "dimensions_of_bonding": 3, "is_polar": false, "nearest_neighbours_Å": {"Mn–F": 2.11, "Pb–F": 2.38, "Rb–F": 3.23}, "neighbours": {"Rb1": "12 F (6 at 3.25 and 6 at 3.26 Å) [RbF₁₂ cuboctahedron]", "Rb2": "12 F (3 at 3.23, 6 at 3.26 and 3 at 3.28 Å) [RbF₁₂ cuboctahedron]", "Pb": "6 F (3 at 2.38 and 3 at 2.42 Å) [PbF₆ octahedron, angles 86 to 94°]", "Mn": "6 F at 2.11 Å [MnF₆ octahedron]", "F1": "2 Pb at 2.38 Å (180° apart) and 4 Rb (2 at 3.25 and 2 at 3.28 Å)", "F2": "1 Mn at 2.11 Å, 1 Pb at 2.42 Å (Mn–F–Pb 177°) and 4 Rb (1 at 3.23 and 3 at 3.26 Å)"}, "shortest_distances_of_other_pairs_Å": {"Rb–Pb": 3.81, "Rb–Mn": 3.97}, "lowest_mixture_of_other_formulas": [{"formula": "RbPbF3", "space_group": "Pnma", "share_of_atoms": 0.667, "formation_energy_eV_per_atom": -2.719, "structure_is_by_analogy": true}, {"formula": "RbMnF3", "space_group": "Pm-3m", "share_of_atoms": 0.333, "formation_energy_eV_per_atom": -3.043, "structure_is_from": "the Materials Project"}], "energy_above_that_mixture_meV_per_atom": 46}, "structure": {"cell": {"a": 6.502, "c": 7.969}, "sites": [["Rb", "1a", 0, 0, 0], ["Rb", "2d", "1/3", "2/3", 0.3381], ["Pb", "2d", "1/3", "2/3", 0.8162], ["Mn", "1b", 0, 0, 0.5], ["F", "3e", 0.5, 0, 0], ["F", "6i", 0.1528, 0.8472, 0.6525]], "relaxed_in": "r²SCAN+U (U = 1.7 eV on Mn)", "before_relaxation": {"source": "a calculated one from the Alexandria database", "space_group": "P-3m1", "cell": {"a": 6.594, "c": 8.083}, "sites": [["Rb", "1a", 0, 0, 0], ["Rb", "2d", "1/3", "2/3", 0.3375], ["Pb", "2d", "1/3", "2/3", 0.8169], ["Mn", "1b", 0, 0, 0.5], ["F", "3e", 0.5, 0, 0], ["F", "6i", 0.1536, 0.8464, 0.6524]]}}, "notes_on_the_results": {"notes": ["Another state ties with parallel spins, which are shown by convention.", "The lowest orders that were compared lie within 1 meV per magnetic atom of each other, so in this method the crystal would order only below about 10 K, if at all, unless other pairs of spins couple more strongly.", "Through its 6 F, Pb shares corners with 3 Pb (Pb–F–Pb 180°) and 3 Mn. Through its 6 F, Mn shares corners with 6 Pb. That count leaves out Rb.", "The magnetic order is undecided, since the lowest states are too close to rank with confidence.", "The gap depends on the order: in r²SCAN+U and on the same k-points, another state, with opposed spins and no net moment, has a gap that is 0.11 eV wider.", "Occupations of the d shells' natural orbitals, out of 1 for each spin, with U = 1.7 eV on Mn: Mn, majority 1.00 × 3, 0.99 × 2 and minority 0.07 × 2, 0.03 × 3.", "The band gap is indirect, from a point near k = (0.37, 0, 0.16) to a point near k = (0, 0.28, 0.39). Both edges of the gap belong to the majority spin. The least direct gap within one spin lies at a point near k = (0, 0.44, 0.33). Here k is in the reciprocal axes of the conventional cell."]}, "run_times": {"relaxation_and_ground_state": ["The learned potential PET-OMat, first guess at the structure, which DFT may not use (15 atoms): 13 s on 4 vCPUs (AMD EPYC).", "r²SCAN+U single point, 5 runs (spin-polarised): from 5 s (15 atoms, 18 k-points, light settings) to 8 s (30 atoms, 9 k-points, light settings) on 4 vCPUs (AMD EPYC), summing to 34 s.", "r²SCAN+U single point, 4 runs (spin-polarised): from 5 s (30 atoms, 18 k-points, light settings) to 7 s (30 atoms, 72 k-points) on 16 vCPUs (AMD EPYC), summing to 23 s.", "r²SCAN+U relaxation (15 atoms, 36 k-points, spin-polarised, 5 steps): 6 s on 16 vCPUs (AMD EPYC).", "r²SCAN+U single point with band energies, 3 runs (15 atoms, 144 k-points, spin-polarised): from 10 s (bands at 65 k-points) to 20 s (bands at 36 k-points) on 16 vCPUs, summing to 42 s.", "r²SCAN+U single point with band energies (15 atoms, 18 k-points, bands at 13 k-points, spin-polarised): 8 s on 4 vCPUs (AMD EPYC).", "r²SCAN+U+SOC single point with band energies, 2 runs (15 atoms, 18 k-points): 7 s (with a search for the band edges over many further k-points) and 10 s (bands at 13 k-points) on 16 vCPUs (AMD EPYC).", "Together these used 27 vCPU-minutes."]}}